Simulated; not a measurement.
{"material": "amorphous SiO₂/largely crystalline HfO₂ with an oxide layer of 75% Cs and 25% Ga", "family": "dipole layers between amorphous silica and largely crystalline hafnia", "design": {"dopant": "Ga", "codopant": "Cs", "share": 75}, "added_cations_1e14_per_cm2": {"Cs": 5.44, "Ga": 1.81}, "method": "Learned potentials made this structure. NEP89 quenched the two films, and PET-MAD relaxed them, and then, with every mass set to 25 u, melted the middle of the stack at 5000 K, held it at 3200 K for 4.5 ps, cooled it to 1400 K in 9 ps and then to 100 K, and relaxed it. r²SCAN at 500 eV (PAW, Γ point, dipole correction) then relaxed it for up to 12 steps, towards 0.12 eV/Å. Atoms tagged 0 stayed where the potentials put them, and those tagged 2 moved as one body. The undoped stacks' and crystalline oxides' values were calculated beforehand in the DFT code, with the same PAW files. A threshold shift is the vacuum step of a blank, which is the same stack with a layer of HfO₂, less this stack's.", "check_against_measurements": "This method missed its check: for six elements, differences between mean shifts were 0.32 V off, where 0.25 was allowed and predicting no change gives 0.44. That supports a large change's direction, and not its size. The other quantities are unchecked. No measured shift was compared for Cs. No measured shift was compared for Ga.", "limits": "There is no silicon channel, gate metal or fixed charge, and the layer was put at the interface by hand. The potentials have no explicit long-range electrostatics. PET-MAD's energies favour large dipoles more than r²SCAN's do, so it probably exaggerates differences between layers. The slab's free faces can set its gap. The melt's height is fixed by an assumed volume for each oxide, which the added thickness mostly repeats.", "note": "This is one small glass. Its step scatters from glass to glass by 0.6 to 1.2 V, depending on the layer, so only the mean of many is a prediction. A state's shares are as the DFT code divides it among the atoms, and another division would give other shares.", "zero_of_the_shifts": "The blank only adds HfO₂ to HfO₂, which should shift nothing, yet its vacuum step lies 0.26 ± 0.05 V from that of the stack with no layer, for an unknown cause. So the zero of these shifts is unsure by about that much, and those from the blank were mostly more negative than the measured ones.", "threshold_shift_of_all_cells_V": {"mean": -1.679, "standard_error": 0.126, "cells": 123, "mean_from_the_stack_with_no_layer": -1.419}, "r2SCAN": {"vacuum_step_hafnia_less_silica_eV": 0.753, "slab_gap_eV": 2.998, "highest_filled_state_shares": {"Si": 0.0, "O": 0.89, "Hf": 0.06, "Cs": 0.05, "Ga": 0.0}, "lowest_empty_state_shares": {"Si": 0.23, "O": 0.69, "Hf": 0.01, "Cs": 0.04, "Ga": 0.03}, "threshold_shift_V": -2.232, "largest_force_left_eV_per_angstrom": 0.11, "dopants": {"Cs": {"effective_coordination_number": 6.26, "oxygen_bond_angstrom": 3.117, "share_of_its_oxygens_on_Si": 0.58, "share_of_its_oxygens_on_Hf": 0.42}, "Ga": {"effective_coordination_number": 3.9, "oxygen_bond_angstrom": 1.853, "share_of_its_oxygens_on_Si": 0.57, "share_of_its_oxygens_on_Hf": 0.43}}, "Si_O_Si_bridges": 46, "oxygens_on_one_Si": 5, "O_O_bonds": 0}, "structure_from_the_learned_potentials": {"cell_angstrom": [10.5, 10.5, 30.0], "elements": "Si O Si O O O O O O Si O O Si O O O Si O O O Si O O O Si O O O O O Si O Si Si Si Si Si Si O O O O O Si Si O O O Si O O Si O Si Si O O Si O Si O O O O Si O O O O O Si O O Hf O O O O O O O O Hf Hf O Hf O O Hf O O O O O O O O O Hf Hf Hf Hf Hf Hf Hf O Hf O O O O O Hf Hf Hf Hf O O O Hf O O O Hf O O O Hf O O O O O Hf Hf O O O O Hf O Hf O O Cs Cs O Cs Cs O O O Cs Ga Cs Ga O O", "tags": "00101001100001000111111100000101000011100011011011010110011001000110111021122122111211212121211222121211122111121121221122221122221212211212122111111111111111", "positions_angstrom": [[4.132, 8.754, 5.985], [2.688, 8.373, 5.284], [10.22, 9.565, 11.885], [7.721, 10.191, 6.347], [8.745, 8.827, 12.033], [3.812, 10.216, 6.593], [1.936, 1.716, 6.104], [3.853, 3.247, 10.106], [3.54, 0.737, 10.861], [5.612, 3.394, 6.697], [0.353, 2.418, 8.194], [10.269, 0.332, 6.7], [8.254, 7.881, 8.521], [9.415, 2.867, 10.352], [8.756, 3.938, 7.956], [3.432, 5.638, 8.404], [9.342, 2.672, 8.787], [1.504, 2.294, 10.597], [2.265, 7.241, 12.201], [6.168, 3.527, 13.818], [3.858, 7.778, 11.619], [5.786, 5.183, 10.365], [10.431, 2.876, 12.719], [1.333, 6.248, 9.942], [0.407, 1.832, 6.655], [3.043, 1.366, 8.373], [9.001, 9.326, 8.504], [4.945, 4.82, 6.274], [0.233, 7.231, 5.605], [0.527, 8.689, 10.773], [9.237, 6.753, 6.044], [3.311, 7.873, 10.017], [8.638, 3.799, 6.329], [2.546, 6.866, 9.029], [3.883, 5.871, 6.849], [1.753, 7.31, 6.131], [0.972, 7.18, 11.233], [6.336, 2.306, 12.743], [6.202, 2.762, 11.108], [9.83, 2.774, 5.828], [2.514, 5.866, 5.953], [5.71, 3.415, 8.302], [8.116, 5.138, 16.504], [1.276, 10.468, 14.315], [7.04, 8.724, 6.128], [0.104, 1.023, 14.708], [0.486, 9.427, 13.287], [8.46, 1.379, 8.309], [5.432, 3.661, 9.938], [10.101, 0.582, 11.37], [4.424, 7.41, 6.874], [8.604, 7.258, 11.567], [5.634, 8.903, 5.323], [5.906, 6.389, 11.471], [0.036, 2.153, 11.307], [9.16, 6.843, 7.667], [8.917, 5.226, 5.616], [2.933, 1.907, 9.918], [8.154, 7.311, 9.998], [3.354, 1.25, 6.805], [6.888, 8.104, 7.649], [10.061, 6.564, 11.855], [7.098, 3.296, 6.032], [4.581, 2.198, 6.293], [8.854, 0.055, 7.459], [2.453, 0.761, 13.332], [5.062, 1.22, 12.928], [1.863, 7.658, 7.751], [7.38, 6.404, 12.217], [5.534, 7.858, 10.928], [3.746, 0.339, 12.443], [8.114, 7.74, 5.381], [9.113, 1.48, 24.662], [6.692, 4.964, 18.409], [0.218, 6.901, 19.072], [6.304, 1.477, 24.712], [9.114, 4.982, 24.66], [8.013, 6.627, 18.926], [1.374, 3.228, 22.901], [3.869, 8.478, 24.663], [5.148, 8.708, 20.311], [10.497, 4.693, 20.351], [1.278, 1.371, 19.222], [10.408, 10.226, 24.289], [7.75, 1.562, 12.984], [3.994, 3.104, 20.486], [3.864, 1.484, 24.658], [8.017, 4.993, 21.102], [7.742, 1.479, 23.189], [5.555, 3.966, 19.701], [3.905, 6.728, 22.703], [10.376, 1.662, 20.55], [9.12, 8.48, 24.663], [2.491, 3.21, 19.067], [2.701, 6.904, 18.991], [3.861, 4.982, 24.664], [6.303, 4.978, 24.713], [3.899, 3.235, 22.703], [9.246, 6.698, 20.557], [5.158, 6.729, 24.289], [3.977, 10.34, 20.579], [2.493, 4.98, 23.187], [8.979, 3.2, 20.629], [1.486, 5.169, 19.131], [4.056, 6.866, 20.473], [6.624, 3.229, 22.9], [10.411, 6.729, 24.285], [0.245, 2.164, 17.712], [7.95, 1.486, 21.088], [8.33, 3.554, 18.678], [10.439, 8.504, 20.988], [9.15, 3.228, 22.706], [6.75, 8.277, 19.055], [9.614, 3.705, 17.114], [7.741, 4.979, 23.189], [1.314, 8.537, 19.574], [9.153, 10.227, 22.705], [1.055, 4.979, 24.71], [7.951, 8.339, 21.065], [9.164, 10.224, 20.537], [1.054, 1.478, 24.716], [6.31, 8.48, 24.715], [6.628, 10.228, 22.897], [5.154, 3.229, 24.287], [6.291, 8.662, 17.273], [4.977, 1.382, 20.005], [6.629, 6.73, 22.902], [5.161, 10.227, 24.287], [1.377, 10.229, 22.901], [3.904, 10.226, 22.706], [2.713, 8.455, 21.081], [9.154, 6.73, 22.703], [0.719, 4.834, 17.314], [2.496, 8.48, 23.189], [2.49, 1.479, 23.19], [2.616, 1.453, 21.079], [2.987, 5.066, 20.908], [1.38, 6.731, 22.895], [2.664, 10.23, 19.048], [10.404, 3.228, 24.289], [1.988, 9.815, 15.541], [7.746, 8.479, 23.19], [1.061, 8.477, 24.712], [0.155, 10.108, 19.029], [6.396, 10.37, 10.092], [3.069, 2.288, 16.21], [5.787, 4.075, 16.798], [2.595, 4.291, 12.882], [6.574, 1.067, 17.399], [7.952, 9.918, 19.058], [3.961, 9.231, 12.431], [8.636, 2.898, 15.417], [3.935, 7.713, 16.06], [9.293, 2.016, 13.937], [9.385, 8.102, 16.393], [7.031, 4.03, 15.438], [4.555, 6.381, 12.422], [5.448, 6.477, 19.085]]}, "structure_after_r2SCAN": {"cell_angstrom": [10.5, 10.5, 30.0], "elements": "Si O Si O O O O O O Si O O Si O O O Si O O O Si O O O Si O O O O O Si O Si Si Si Si Si Si O O O O O Si Si O O O Si O O Si O Si Si O O Si O Si O O O O Si O O O O O Si O O Hf O O O O O O O O Hf Hf O Hf O O Hf O O O O O O O O O Hf Hf Hf Hf Hf Hf Hf O Hf O O O O O Hf Hf Hf Hf O O O Hf O O O Hf O O O Hf O O O O O Hf Hf O O O O Hf O Hf O O Cs Cs O Cs Cs O O O Cs Ga Cs Ga O O", "tags": "00101001100001000111111100000101000011100011011011010110011001000110111021122122111211212121211222121211122111121121221122221122221212211212122111111111111111", "positions_angstrom": [[4.132, 8.754, 5.985], [2.688, 8.373, 5.284], [10.204, 9.48, 11.831], [7.721, 10.191, 6.347], [8.724, 8.754, 12.02], [3.812, 10.216, 6.593], [1.936, 1.716, 6.104], [3.79, 3.241, 10.088], [3.499, 0.67, 10.802], [5.612, 3.394, 6.697], [0.353, 2.418, 8.194], [10.269, 0.332, 6.7], [8.254, 7.881, 8.521], [9.404, 2.831, 10.351], [8.756, 3.938, 7.956], [3.432, 5.638, 8.404], [9.342, 2.672, 8.787], [1.469, 2.249, 10.599], [2.219, 7.172, 12.156], [6.06, 3.535, 13.535], [3.815, 7.726, 11.623], [5.75, 5.117, 10.395], [10.35, 2.787, 12.721], [1.329, 6.2, 9.895], [0.407, 1.832, 6.655], [3.043, 1.366, 8.373], [9.001, 9.326, 8.504], [4.945, 4.82, 6.274], [0.233, 7.231, 5.605], [0.462, 8.599, 10.687], [9.237, 6.753, 6.044], [3.29, 7.872, 10.015], [8.638, 3.799, 6.329], [2.546, 6.866, 9.029], [3.883, 5.871, 6.849], [1.753, 7.31, 6.131], [0.928, 7.109, 11.187], [6.23, 2.225, 12.604], [6.134, 2.627, 10.969], [9.83, 2.774, 5.828], [2.514, 5.866, 5.953], [5.71, 3.415, 8.302], [7.948, 5.064, 16.127], [1.189, 10.374, 14.221], [7.04, 8.724, 6.128], [-0.101, 0.798, 14.538], [0.53, 9.258, 13.18], [8.46, 1.379, 8.309], [5.373, 3.621, 9.914], [10.076, 0.504, 11.324], [4.424, 7.41, 6.874], [8.57, 7.19, 11.548], [5.634, 8.903, 5.323], [5.856, 6.322, 11.498], [0.006, 2.084, 11.308], [9.16, 6.843, 7.667], [8.917, 5.226, 5.616], [2.899, 1.882, 9.919], [8.119, 7.283, 9.98], [3.354, 1.25, 6.805], [6.888, 8.104, 7.649], [10.023, 6.477, 11.798], [7.098, 3.296, 6.032], [4.581, 2.198, 6.293], [8.854, 0.055, 7.459], [2.318, 0.715, 13.214], [4.951, 1.173, 12.87], [1.863, 7.658, 7.751], [7.345, 6.354, 12.209], [5.491, 7.785, 10.935], [3.648, 0.284, 12.393], [8.114, 7.74, 5.381], [8.646, 1.23, 24.287], [6.294, 4.744, 18.207], [-0.21, 6.632, 18.722], [5.837, 1.228, 24.337], [8.646, 4.732, 24.284], [7.583, 6.431, 18.562], [0.907, 2.979, 22.525], [3.402, 8.228, 24.288], [4.687, 8.486, 19.961], [10.051, 4.401, 19.921], [0.831, 1.111, 18.861], [9.941, 9.977, 23.914], [7.616, 1.429, 12.809], [3.538, 2.842, 20.148], [3.397, 1.235, 24.283], [7.549, 4.75, 20.69], [7.274, 1.23, 22.814], [5.096, 3.711, 19.369], [3.438, 6.478, 22.328], [9.924, 1.397, 20.185], [8.652, 8.231, 24.288], [2.062, 2.96, 18.735], [2.288, 6.682, 18.625], [3.394, 4.732, 24.288], [5.836, 4.728, 24.338], [3.432, 2.986, 22.328], [8.801, 6.462, 20.189], [4.691, 6.479, 23.914], [3.511, 10.102, 20.208], [2.025, 4.73, 22.812], [8.537, 2.936, 20.263], [1.108, 4.936, 18.811], [3.603, 6.655, 20.141], [6.157, 2.979, 22.524], [9.944, 6.479, 23.909], [-0.175, 1.963, 17.387], [7.49, 1.238, 20.704], [7.909, 3.334, 18.317], [9.985, 8.263, 20.609], [8.683, 2.978, 22.33], [6.292, 8.063, 18.727], [9.301, 3.579, 16.849], [7.274, 4.73, 22.814], [0.86, 8.293, 19.199], [8.686, 9.978, 22.33], [0.587, 4.73, 24.335], [7.491, 8.093, 20.686], [8.717, 9.991, 20.167], [0.586, 1.228, 24.341], [5.843, 8.231, 24.339], [6.16, 9.978, 22.522], [4.686, 2.98, 23.912], [5.839, 8.433, 16.934], [4.494, 1.136, 19.583], [6.162, 6.48, 22.527], [4.694, 9.978, 23.912], [0.91, 9.98, 22.526], [3.436, 9.976, 22.331], [2.247, 8.217, 20.712], [8.686, 6.481, 22.328], [0.493, 4.6, 16.937], [2.029, 8.23, 22.814], [2.023, 1.23, 22.814], [2.156, 1.202, 20.709], [2.533, 4.832, 20.536], [0.913, 6.481, 22.52], [2.204, 9.972, 18.684], [9.937, 2.978, 23.914], [1.965, 9.82, 15.448], [7.278, 8.23, 22.815], [0.593, 8.228, 24.337], [-0.304, 9.861, 18.646], [6.479, 10.284, 10.232], [2.878, 2.213, 16.111], [5.509, 4.004, 16.472], [2.512, 4.244, 12.984], [6.227, 0.856, 17.012], [7.503, 9.694, 18.691], [3.895, 9.182, 12.414], [8.337, 2.698, 15.221], [3.53, 7.43, 15.836], [9.13, 1.858, 13.82], [8.834, 7.961, 16.085], [6.82, 3.979, 15.187], [4.501, 6.332, 12.436], [5.034, 6.246, 18.814]]}, "run_times": ["melt and quench of 2 cells with the learned potential PET-MAD, 64 runs (158 atoms): 3,193 to 6,081 s each on 4 vCPUs (AMD EPYC).", "r²SCAN relaxation, 125 runs (158 atoms): 126 to 1,366 s each on 16 vCPUs (AMD EPYC, Intel Xeon).", "HSE06 single point, 4 runs (158 atoms): 643 to 978 s each on 16 vCPUs (AMD EPYC, Intel Xeon)."]}